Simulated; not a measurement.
{"formula": "PtSe2", "space_group": "P-3m1", "property": "relaxed structure and ground state", "method": {"name": "PBE", "program": "dft", "in_general": "The crystal is relaxed with density functional theory in a plane-wave PAW code, using PBE, a GGA functional, with spin. DFT starts from a learned potential's guess (PET-MAD or PET-OMat) where that lies near the starting structure, and from the starting structure too where the guess goes far. A few collinear magnetic orders are tried wherever a moment survives, and the relaxation keeps the starting symmetry unless such an order lowers it. All this is at 0 K, for perfectly ordered crystals, without zero-point energy, spin–orbit coupling, a Hubbard U or long-range dispersion forces."}, "caution": "Some of these results are doubtful; see the notes after them.", "values": {"volume_Å3_per_atom": 26.4, "density_g_per_cm3": 7.4, "formation_energy_eV_per_atom": -0.4, "band_gap_eV": 0.82, "least_direct_gap_eV": 1.01, "magnetic_order": "none"}, "structure": {"cell": {"a": 3.751, "c": 6.499}, "sites": [["Pt", "1a", 0, 0, 0], ["Se", "2d", "1/3", "2/3", 0.2011]], "relaxed_in": "PBE", "starting_structure": "a measured one from the Crystallography Open Database", "before_relaxation": {"space_group": "P-3m1", "cell": {"a": 3.731, "c": 5.072}, "sites": [["Pt", "1a", 0, 0, 0], ["Se", "2d", "1/3", "2/3", 0.25]]}}, "measured": ["Measured at an unlisted temperature: a = 3.731 Å and c = 5.072 Å (Zeitschrift für Physikalische Chemie, Abteilung B: Chemie der Elementarprozesse, Aufbau der Materie 2, 349, 1929; COD 1539198). Cells that old were often given in kX units, and so may be 0.2% too short. The relaxed volume is 29.5% larger. In the measured cell, the relaxed fractional coordinates put every atom within 0.25 Å of its measured place."], "notes_on_the_results": {"notes": ["Relaxed PtSe₂: space group P-3m1, 3 atoms in the primitive cell, 26.40 Å³ per atom, 7.40 g/cm³", "Neighbours: Pt has 6 Se at 2.53 Å [PtSe₆ octahedron, angles 84 to 96°]. Se has 3 Pt at 2.53 Å. The shortest Pt–Pt distance is 3.75 Å.", "The strongest bonds, judged by their lengths, form layers, and the shortest contact between those is Se–Se at 4.45 Å.", "DFT ends in this structure from a learned potential's guess, which lay near the starting structure.", "Formation energy: −0.400 eV per atom, from fcc Pt (space group Fm-3m) and trigonal Se (space group P3_121).", "Magnetism: no moments survive from a start with parallel spins.", "Band gap (PBE): 0.82 eV, indirect, from a point near k = (0.11, 0.12, 0.01) to a point near k = (0, 0.25, 0.32). The least direct gap is 1.01 eV, at a point near k = (0, 0.24, 0.26). Here k is in the reciprocal axes of the conventional cell."], "on_the_method": {"caveats": ["Its layers, chains or molecules are all but unbound in this functional, so its volume probably depends on where the relaxation stopped."]}}, "run_times": {"this_calculation": ["PBE single point (3 atoms, 144 k-points, spin-polarised): 3 s on 4 vCPUs (AMD EPYC).", "PBE relaxation, 3 runs (3 atoms): from 5 s (288 k-points, 2 steps) to 21 s (288 k-points, 15 steps) on 4 vCPUs, summing to 42 s.", "PBE single point with band energies, 3 runs (3 atoms, 320 k-points): from 2 s (bands at 65 k-points) to 4 s (bands at 209 k-points) on 4 vCPUs (AMD EPYC), summing to 8 s.", "Together these used 3.5 vCPU-minutes."]}}